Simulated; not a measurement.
{"formula": "MnFeB", "space_group": "Pnma", "property": "magnetic moments under pressure", "method": {"name": "r²SCAN, from cells of slightly less and more volume with the shape and atoms relaxed, at 0 K", "program": "dft", "known_error": "In our tests of r²SCAN on three strongly magnetic metals, the net moment's fall with pressure was within 12% of the measured one in two of them, but three times too small in YFe₂, and in 29 crystals whose d ln m/d ln V was 1 or more, another meta-GGA found no magnetic order in half, and typically differed by a factor of two in the rest."}, "notes": ["r²SCAN can give V, Cr or Mn moments that are too large, or that the real metal lacks, and may then make it far too soft. In one test, on ten metals in which a third or more of the atoms were of those elements and had at least 1 μB, three bulk moduli were 24 to 43% below the measured ones, and the rest within 18%.", "The remaining notes are on the crystal's structure and ground state.", "r²SCAN puts the magnetic metals Cr, Fe and Co too low in energy beside many of their compounds, so one that has been made can seem unstable, most of all where that element is among its competing phases.", "r²SCAN can give a metal moments that are too large, or that the real one lacks, and can choose the wrong order."], "structure": {"cell": {"a": 5.67, "b": 2.96, "c": 6.812}, "sites": [["Mn", "4c", 0.026, 0.25, 0.1699], ["Fe", "4c", 0.1457, 0.25, 0.5577], ["B", "4c", 0.2677, 0.25, 0.8589]], "relaxed_in": "r²SCAN", "starting_structure": "a calculated one from the Open Quantum Materials Database"}, "values": {"log_moment_slope_with_log_volume": 0.83, "hydrostatic_bulk_modulus_GPa": 217}, "ground_state": {"method": "r²SCAN", "program": "dft", "energy_above_hull_meV_per_atom": 43, "magnetic_order": "ferromagnetic"}, "notes_on_the_results": {"notes": ["With 2% less and more volume (steps of 0.02 in ln V), and the shape and atoms relaxed, in the same magnetic order, the pressure changes by +4.59 and −4.09 GPa, which is a bulk modulus of 217 GPa. Each 1% of volume changes a by 0.32%, b by 0.38% and c by 0.29%.", "The integral of the spin density's size, which is 1.82 μB per atom, changes by −1.60% when squeezed and by +1.73% when stretched, so d ln m/d ln V is 0.83. The net moment changes by −0.053 and +0.060 μB per formula unit."]}, "run_times": {"this_property": ["r²SCAN relaxation in a fixed cell, 6 runs (12 atoms, 720 k-points, spin-polarised): from 23 s (2 steps) to 31 s (4 steps) on 16 vCPUs (AMD EPYC), summing to 2.6 min."]}}